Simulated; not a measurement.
{"formula": "LaMg5Ag2", "space_group": "Immm", "property": "phonon-limited electrical resistivity", "method": {"name": "Harmonic phonons and their coupling to the electrons by linear response in r²SCAN, without spin–orbit coupling, and then the Boltzmann equation, whose result our own script scales to the converged plasma energy", "program": "dft", "known_error": "In our tests it gave 0.35 to 1.6 times the measured resistivities of 37 compounds, and typically 0.85 times."}, "notes": ["The mesh of phonons stands for a supercell 12 Å wide. The electrons' smearing of 0.4 eV, with which the phonons were calculated, can hide a weak charge-density wave. For the sums over the Fermi surface, the phonons and their coupling were interpolated onto a much denser mesh.", "The resistivity that is given without an axis is the inverse of the conductivity's mean over directions, the mean free path is a mean too, and the plasma energy a root mean square.", "In our tests on 20 superconductors, λ in r²SCAN was typically 1.5 times the value inferred from experiment."], "caution": "Some of these results are doubtful; see the notes after them.", "structure": {"cell": {"a": 4.253, "b": 8.312, "c": 10.667}, "sites": [["La", "2a", 0, 0, 0], ["Mg", "2d", 0.5, 0, 0.5], ["Mg", "8l", 0, 0.1897, 0.3473], ["Ag", "4j", 0.5, 0, 0.241]], "relaxed_in": "r²SCAN", "starting_structure": "a calculated one from the Alexandria database"}, "values": {"resistivity_300K_microohm_cm": 17, "resistivity_by_axis_300K_microohm_cm": {"a": 14, "b": 24, "c": 16}, "resistivity_rise_300K_percent_per_K": 0.35, "resistivity_77K_microohm_cm": 3.3, "resistivity_of_8nm_wire_along_best_of_three_axes_300K_microohm_cm": 24, "current_weighted_mean_free_path_300K_nm": 8.3, "drude_lifetime_300K_fs": 11, "electronic_thermal_conductivity_by_wiedemann_franz_300K_W_per_m_K": 43, "plasma_energy_eV": 5.1, "plasma_energy_by_axis_eV": {"a": 5.6, "b": 4.4, "c": 5.2}, "root_mean_square_fermi_speed_1e6_m_per_s": 0.64, "states_of_both_spins_at_fermi_level_per_eV_per_atom": 0.57, "electron_phonon_coupling_lambda": 0.38, "transport_electron_phonon_coupling": 0.39, "phonon_energy_below_which_half_of_the_transport_coupling_lies_meV": 10, "phonon_energy_below_which_half_of_the_resistivity_at_77K_lies_meV": 8.4}, "ground_state": {"method": "r²SCAN", "program": "dft", "energy_above_hull_meV_per_atom": 18, "magnetic_order": "none"}, "notes_on_the_results": {"notes": ["In μΩ cm, the resistivity is 1207 times the transport coupling, λ_tr, over the square of the plasma energy in eV, times 0.97 for how fully 300 K excites the phonons, and times 0.99 for the rest: the current favours the states that scatter least, and the bands change within kT of the Fermi level. The rise with temperature and the value at 77 K are by Ziman's formula, which at 77 K lay 10 to 80% above the full Boltzmann equation in our tests.", "The wire is a square one along a, the best of three directions at right angles, whose walls scatter every electron diffusely. Wires in other directions may differ: in our two tests on cubic metals, they gave up to 7% more in NiAl, and about twice as much in ReO₃.", "The mean free path isn't scaled to the converged plasma energy, and its convergence with the mesh for the Fermi surface wasn't checked. With an eighth of the points on the mesh for the Fermi surface, the resistivity comes out within 1%, and the wire's differs by under 1%. The full mesh's density of states is within 3% of the converged one. The phonons' own mesh wasn't refined. At q = (0, 0.5, 0.5) and q = (0.5, 0.5, 0) in the reciprocal axes of the cell that is given, where a distortion would double the primitive cell, the phonons are merely interpolated, so an instability there could be missed."]}, "run_times": {"this_property": ["r²SCAN single point, 2 runs (8 atoms): 11 s (72 k-points) and 35 s (540 k-points) on 4 vCPUs (Intel Xeon).", "r²SCAN relaxation (8 atoms, 288 k-points, 5 steps): 12 s on 16 vCPUs (Intel Xeon).", "r²SCAN DFPT electron–phonon coupling with its ground state, Boltzmann resistivity and Eliashberg equations (8 atoms, 432 k-points, 16-point q-mesh, 8,192-point fine k- and q-mesh): 59 min on 60 vCPUs (Intel Xeon).", "Together these used 59 vCPU-hours."]}}